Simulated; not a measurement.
{"formula": "K2Hg3Ge2S8", "space_group": "C2", "property": "surface energy and band edges", "of": {"face": "(1 1 -1)", "terminations": ["half a plane of K, with S at 0.74 Å beneath it as cut", "half a plane of K, with K at 0.14 Å and S at 0.80 Å beneath it as cut"]}, "method": {"name": "r²SCAN+rVV10 on a slab, with HSE06 for the band edges that are marked so", "program": "dft", "known_error": "We haven't tested such a face's values against measurement."}, "notes": ["The cut leaves half of one plane on each side, and a face that ends in a whole plane can have very different values.", "The slab's two sides differ, so its energy and stress are their means, and any pair of numbers is in the order of the terminations.", "The slab is bare and stoichiometric. A learned potential (PET-OMat) chose its cut and starting positions, from which r²SCAN+rVV10 relaxed it, with its middle held. A reconstruction may have been missed.", "The values leave out spin–orbit coupling.", "The remaining notes are on the crystal's structure and ground state.", "The gap in r²SCAN+rVV10 is typically 20 to 30% too narrow, by our tests."], "caution": "Some of these results are doubtful; see the notes after them.", "values": {"mean_surface_energy_J_per_m2": 0.38, "ionisation_energy_eV": null, "electron_affinity_eV": null, "mean_tensile_surface_stress_averaged_over_directions_N_per_m": 0.2, "outer_atoms_move_out_from_slab_middle_A": [{"K": -0.17}, {"K": -0.2}]}, "structure": {"cell": {"a": 9.722, "b": 8.187, "c": 9.668, "beta": 93.86}, "sites": [["K", "4c", 0.2244, 0, 0.737], ["Hg", "2a", 0, 0.324, 0], ["Hg", "2a", 0, 0.8099, 0], ["Hg", "2b", 0, 0.6384, 0.5], ["Ge", "4c", 0.235, 0.4973, 0.7664], ["S", "4c", 0.0411, 0.3506, 0.7548], ["S", "4c", 0.0761, 0.8428, 0.2424], ["S", "4c", 0.2374, 0.6429, 0.5698], ["S", "4c", 0.2503, 0.1453, 0.0466]], "relaxed_in": "r²SCAN+rVV10", "starting_structure": "a measured one from the Crystallography Open Database", "slab": {"atoms": 90, "thickness_A": 16.1, "surface_cell": {"a": 11.29, "b": 12.71, "gamma": 93.0}}}, "ground_state": {"method": "r²SCAN+rVV10", "program": "dft", "energy_above_hull_meV_per_atom": 0, "magnetic_order": "none"}, "notes_on_the_results": {"notes": ["Once relaxed, the slab seems to have an electric field inside, which tilts its levels from one face to the other. So its levels are unreliable, and aren't given as values.", "Relaxing moves Hg atoms by up to 1.1 Å, so the values are of a face that has rearranged, and may no longer end as it was cut.", "The cut breaks 11.2 K–S (3.21 to 3.58 Å) and 2.8 Hg–S (2.44 to 2.84 Å) bonds per nm², besides 1.4 Hg–S (3.13 Å) contacts, for the two new faces together.", "Another cut of this face, which the learned potential puts about as low or lower, wasn't calculated to the end or failed a check."]}, "run_times": {"this_property": ["The learned potential PET-OMat, first guess at the structure, which DFT may not use (15 atoms): 13 s on 4 vCPUs (AMD EPYC).", "The learned potential PET-OMat, screening and relaxations of candidate slabs, 3 runs (at most 128 atoms): from 93 s (1 face) to 6.5 min (14 faces) on 16 vCPUs (Intel Xeon), summing to 10 min.", "r²SCAN+rVV10 relaxation in a fixed cell, 6 runs (4 k-points, cell with vacuum): from 43 s (45 atoms, 11 steps) to 2.4 min (90 atoms, 10 steps) on 16 vCPUs, summing to 8.8 min.", "r²SCAN+rVV10 single point, 19 runs: from 13 s (45 atoms, 2 k-points, cell with vacuum) to 5.9 min (90 atoms, 42 k-points, cell with vacuum) on 16 vCPUs (AMD EPYC), summing to 26 min.", "r²SCAN+rVV10 single point, 2 runs (15 atoms): 23 s (42 k-points) and 24 s (40 k-points) on 4 vCPUs (AMD EPYC).", "r²SCAN+rVV10 single point with band energies, 3 runs (cell with vacuum): from 2.0 min (75 atoms, 6 k-points, bands at 14 k-points) to 2.9 min (90 atoms, 4 k-points, bands at 14 k-points) on 16 vCPUs (AMD EPYC), summing to 7.0 min.", "r²SCAN+rVV10 single point with band energies (15 atoms, 30 k-points, bands at 1 k-point): 15 s on 4 vCPUs (AMD EPYC).", "HSE06 single point with band energies (15 atoms, 30 k-points, bands at 1 k-point): 24 s on 16 vCPUs (AMD EPYC).", "HSE06 single point, 2 runs (2 k-points, cell with vacuum): 58 s (45 atoms) and 2.0 min (60 atoms) on 16 vCPUs (AMD EPYC).", "Together these used 15 vCPU-hours.", "These runs were for 4 cuts of its faces together."]}}